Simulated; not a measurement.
{"material": "amorphous Ge₄₆Se₂₇Te₂₇", "family": "selector and phase-change alloys", "design": {"base": "Ge", "second": "Te", "second_percent": 27, "third": "Se", "third_percent": 27, "fourth": null, "fourth_percent": 0}, "nominal_atomic_percent": {"Ge": 46.0, "Se": 27.0, "Te": 27.0}, "method": "One cell of this glass, which learned potentials quenched from the melt and DFT then relaxed. One cell's values scatter about the glass's. The melts were cooled under a load, which was chosen to bring six trial glasses near their measured densities. So fast a quench leaves more disorder than a real glass has, and the composition may really crystallise or unmix. VASP then calculated the cells in r²SCAN+rVV10 at one k-point, without spin. A cell counts as relaxed if no force is over 0.15 eV/Å. A learned potential proposes how the ions follow a strain or a field, and directions in which it slides are pinned. That can leave one cell's modulus a fifth too high. The moduli are Voigt's averages, an upper bound. Neighbours are counted within 0.4 Å of the sum of their covalent radii but not across four-membered rings, and their means are over the atoms. The mean bond length averages each kind of bond's median. The formation energy is from the elements' crystals and molecules, whose runs had their own cutoff and k-meshes, with no correction. The electrons' responses are plain r²SCAN's. The spectrum is of independent electrons on a finer mesh, with the empty bands raised by HSE06's shift. Tauc's line is fitted where α is 100,000 to 400,000 per cm. The index is at 1550 nm, from that spectrum alone. The index leaves out the defects' absorption, below the Tauc gap or under 0.25 eV in r²SCAN. A nearly gapless cell's index can be a fifth from the others'.", "check_against_measurements": {"summary": "Against measurements on chalcogenide films and glasses, this method's mean error, and its root-mean-square error in a change, were: density 3% low and 4% (32 cases, and 1 with no value); Young's modulus 14% low and 20% (32 cases); index 7% high and 11% (18 cases); dielectric constant κ 4% high and 24% (8 cases, and 2 with no value); Tauc gap 22% low and 29% (27 cases). Over amorphous materials of all sorts, they were 1% high and 2% for 50 bond lengths, and 1% high and 13% for 53 coordination numbers. Between like materials the Tauc gap did no better than predicting no change. There were too few cases to judge dielectric constant κ. No formation energy or thermal conductivity was compared.", "properties": {"density": {"bar": "met", "least_change_taken_as_resolved": "10%"}, "Young's modulus": {"bar": "missed, with an error in a change of 20%, against a bar of 13% and 44% for predicting no change", "least_change_taken_as_resolved": "22%"}, "refractive index": {"bar": "missed, with an error in a change of 11%, against a bar of 3.5% and 22% for predicting no change", "least_change_taken_as_resolved": "13%"}, "mean bond length": {"bar": "missed, with an error in a change of 2.7% among films, against a bar of 2% and 22% for predicting no change", "least_change_taken_as_resolved": "4%"}, "mean coordination number": {"bar": "missed, with an error in a change of 13% (15% among films), against a bar of 10% and 69% for predicting no change", "least_change_taken_as_resolved": "17%"}}, "failed": {"Tauc gap, between like materials": "an error in a change of 29%, against a bar of 9% and 24% for predicting no change"}}, "doubts": ["Its gap in r²SCAN is under 0.25 eV on the spectrum's finer mesh, and defect levels often inflate such a cell's ε∞, which here is 14.7."], "atoms_in_the_cell": {"Ge": 46, "Se": 27, "Te": 27}, "density_g_per_cm3": 5.135, "youngs_modulus_gpa": 26.418, "mean_coordination": 2.84, "mean_bond_length_angstrom": 2.598, "formation_energy_ev_per_atom": -0.038, "static_dielectric_constant": 25.789, "refractive_index": 4.075, "tauc_gap_ev": 0.549, "bulk_modulus_gpa": 21.002, "shear_modulus_gpa": 10.237, "electronic_dielectric_constant": 14.74, "hse06_gap_between_levels_at_gamma_ev": 0.674, "failures": [], "structure_from_the_learned_potential": {"cubic_cell_side_angstrom": 14.228, "positions_angstrom": {"Ge": [[9.968, 6.093, 1.341], [11.813, 13.96, 9.826], [7.754, 9.512, 12.148], [4.144, 0.323, 9.401], [1.829, 14.182, 0.629], [8.399, 13.63, 10.864], [11.793, 8.416, 2.832], [1.424, 12.614, 4.868], [2.26, 10.387, 14.129], [7.911, 9.806, 8.194], [13.461, 2.44, 3.299], [7.033, 5.201, 12.489], [9.069, 6.258, 7.626], [0.781, 10.64, 9.182], [1.912, 6.378, 8.133], [7.395, 11.943, 4.269], [0.452, 3.501, 0.96], [13.425, 11.853, 2.156], [9.252, 5.351, 11.235], [0.508, 8.918, 5.121], [9.681, 10.466, 10.205], [4.13, 2.281, 6.213], [3.645, 3.984, 2.882], [0.51, 7.469, 12.807], [5.634, 13.45, 12.549], [12.631, 10.075, 8.404], [0.2, 4.923, 13.062], [12.126, 1.608, 1.297], [12.346, 7.895, 13.601], [6.199, 5.309, 5.223], [4.334, 0.564, 2.664], [10.775, 2.435, 5.608], [1.595, 8.862, 10.935], [4.754, 10.869, 6.288], [6.552, 7.842, 5.801], [6.513, 6.731, 1.511], [2.538, 6.104, 5.419], [1.203, 13.882, 7.819], [11.084, 3.331, 7.95], [13.792, 4.549, 10.032], [5.843, 12.168, 0.398], [8.573, 0.416, 8.523], [10.475, 13.634, 3.947], [3.344, 5.752, 12.031], [6.677, 3.903, 8.782], [9.3, 3.746, 2.01]], "Se": [[14.022, 6.786, 9.273], [10.514, 2.863, 0.064], [7.802, 6.617, 9.603], [12.345, 4.511, 11.899], [1.436, 8.259, 0.652], [0.706, 13.994, 2.87], [13.411, 2.868, 8.381], [6.188, 1.294, 8.39], [0.436, 6.704, 4.334], [5.654, 8.784, 7.87], [12.447, 6.341, 1.295], [11.312, 5.718, 7.932], [7.434, 0.77, 12.574], [3.312, 10.213, 12.05], [1.56, 3.916, 11.264], [9.434, 7.711, 2.977], [3.8, 11.394, 1.459], [3.335, 7.319, 10.023], [8.324, 4.472, 6.284], [5.483, 2.681, 3.637], [8.957, 8.329, 6.35], [4.811, 4.73, 7.217], [1.56, 10.403, 3.579], [9.811, 11.379, 4.202], [11.375, 8.742, 9.991], [14.01, 1.451, 13.934], [2.514, 1.791, 8.446]], "Te": [[9.56, 2.548, 9.909], [9.721, 7.379, 13.085], [2.145, 8.925, 7.148], [5.768, 7.483, 13.106], [11.677, 4.333, 4.08], [8.653, 1.166, 4.651], [6.011, 9.573, 3.923], [1.927, 3.467, 4.828], [6.793, 14.005, 1.967], [12.343, 9.495, 5.832], [0.26, 12.066, 13.88], [10.872, 12.033, 8.095], [6.814, 4.105, 0.648], [4.034, 6.537, 2.756], [4.0, 13.505, 5.031], [10.629, 12.723, 11.945], [3.439, 0.381, 11.943], [12.505, 0.408, 5.344], [3.261, 12.197, 8.564], [11.035, 13.47, 1.394], [11.549, 10.018, 0.627], [3.04, 3.156, 0.511], [7.949, 10.684, 0.296], [0.105, 13.193, 10.278], [6.459, 11.729, 10.725], [5.164, 3.892, 11.197], [7.127, 12.071, 6.989]]}}, "structure_relaxed_by_dft": {"cubic_cell_side_angstrom": 14.234, "positions_angstrom": {"Ge": [[9.975, 6.076, 1.257], [11.942, 14.092, 9.829], [7.645, 9.631, 12.069], [4.252, 0.269, 9.442], [1.812, 14.176, 0.62], [8.381, 13.854, 10.836], [11.753, 8.539, 2.704], [1.283, 12.499, 4.889], [2.246, 10.402, 0.053], [7.967, 9.919, 8.075], [13.474, 2.289, 3.371], [7.01, 5.183, 12.501], [9.142, 6.292, 7.6], [0.877, 10.625, 9.204], [2.068, 6.227, 8.374], [7.503, 11.713, 3.924], [0.45, 3.504, 0.982], [13.343, 11.785, 2.183], [9.214, 5.331, 11.223], [0.542, 8.777, 5.205], [9.667, 10.59, 10.246], [4.129, 2.274, 6.258], [3.607, 3.972, 2.991], [0.557, 7.477, 12.818], [5.544, 13.508, 12.567], [12.67, 10.113, 8.493], [0.201, 4.926, 13.087], [12.157, 1.526, 1.308], [12.305, 7.918, 13.431], [6.229, 5.297, 5.139], [4.116, 0.623, 2.756], [10.735, 2.4, 5.59], [1.695, 8.948, 11.054], [4.708, 10.865, 6.225], [6.541, 7.788, 5.836], [6.438, 6.62, 1.61], [2.256, 5.912, 5.453], [1.288, 13.831, 7.826], [11.188, 3.413, 7.85], [13.805, 4.616, 10.044], [5.758, 12.245, 0.418], [8.597, 0.455, 8.435], [10.508, 13.496, 3.972], [3.441, 5.882, 12.133], [6.734, 3.951, 8.655], [9.333, 3.731, 2.077]], "Se": [[14.115, 6.86, 9.354], [10.558, 2.848, 0.127], [7.867, 6.67, 9.567], [12.363, 4.479, 11.926], [1.402, 8.249, 0.714], [0.635, 13.884, 2.87], [13.523, 2.987, 8.305], [6.273, 1.368, 8.225], [0.176, 6.603, 4.369], [5.719, 8.873, 7.9], [12.441, 6.443, 1.21], [11.417, 5.792, 7.803], [7.342, 0.864, 12.595], [3.365, 10.281, 12.241], [1.566, 3.975, 11.26], [9.439, 7.684, 2.908], [3.794, 11.408, 1.595], [3.452, 7.463, 10.173], [8.352, 4.459, 6.322], [5.482, 2.66, 3.671], [8.952, 8.323, 6.276], [4.779, 4.75, 7.133], [1.633, 10.263, 3.692], [9.957, 11.185, 4.206], [11.317, 8.799, 10.03], [14.026, 1.431, 13.907], [2.561, 1.717, 8.451]], "Te": [[9.658, 2.601, 9.786], [9.673, 7.382, 13.032], [2.321, 8.647, 7.093], [5.797, 7.485, 13.243], [11.653, 4.246, 4.018], [8.661, 1.073, 4.603], [5.999, 9.411, 3.874], [1.851, 3.209, 4.808], [6.555, 0.018, 1.864], [12.463, 9.669, 5.91], [0.239, 12.049, 13.922], [10.924, 12.118, 8.162], [6.741, 4.052, 0.629], [3.985, 6.545, 3.162], [3.829, 13.527, 5.14], [10.619, 12.95, 11.944], [3.335, 0.424, 12.008], [12.519, 0.384, 5.375], [3.266, 12.054, 8.619], [11.046, 13.38, 1.378], [11.488, 10.065, 0.414], [3.066, 3.239, 0.562], [7.899, 10.806, 0.243], [0.165, 13.071, 10.31], [6.492, 11.896, 10.681], [5.124, 4.007, 11.087], [7.148, 12.088, 6.669]]}}, "run_times": ["melt and quench on a learned NEP in LAMMPS, and an anneal on PET-MAD-S 1.6, 6 runs (100 atoms): 879 to 1,180 s each on 4 vCPUs (AMD EPYC, Intel Xeon).", "r²SCAN+rVV10 relaxation in VASP, 6 runs (100 atoms): 542 to 2,140 s each on 16 vCPUs (AMD EPYC, Intel Xeon).", "r²SCAN response to a field in VASP, 3 runs (100 atoms): 2,929 to 3,742 s each on 16 vCPUs (AMD EPYC).", "r²SCAN+rVV10 force constants in VASP, 3 runs (100 atoms): 640 to 891 s each on 16 vCPUs (AMD EPYC).", "r²SCAN+rVV10 elastic constants in VASP, 6 runs (100 atoms): 926 to 1,493 s each on 16 vCPUs (AMD EPYC).", "HSE06 levels in VASP, 4 runs (100 atoms): 207 to 257 s each on 16 vCPUs (AMD EPYC).", "r²SCAN optical spectrum in VASP, 4 runs (100 atoms): 431 to 939 s each on 16 vCPUs (AMD EPYC, Intel Xeon).", "r²SCAN response to a field in VASP, with no result: 91 s on 16 vCPUs (AMD EPYC)."]}